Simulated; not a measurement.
{"formula": "Y4MgTe5", "space_group": "I4/m", "property": "orbital make-up of the electronic states", "method": {"name": "r²SCAN+rVV10, with Löwdin's projections of the states", "program": "our DFT code", "known_error": "In our tests on 61 crystals, our DFT code and VASP agreed within 0.05 eV on a centre and 1 point on a share nine times in ten, but another choice of orbitals often changes a share by 10 to 60% of itself, and typically moves a centre by 0.1 eV, or by 0.3 for an early metal's d and 0.7 for a metal's p."}, "notes": ["Our DFT code projects the states on free atoms' orbitals, made orthogonal by Löwdin's method, and our own script averages over energy, so counts and shares are approximate.", "A shell's centre is the mean energy of the middle 80% of its filled states, over all its element's atoms, and its marks are the means around their 10% and 90% points. Its count includes its share of the bonds, so a formally empty shell has one too.", "Energies are from the Fermi level, and states are counted down to −17 eV. A shell may have gaps between its marks, so its centre is a mean and needn't be a level. Weight in a distant band can pull a mark far out, and the centre too.", "Densities of states are of both spins, and are converged to about 5%, except beside narrow peaks and in dips. Those at the Fermi level are averaged over about 0.1 eV, so beside a steep edge they take in its tail.", "The rest of the states lies in shells that aren't named, such as most elements' outer s, or in no orbital, as between the atoms. Most metals' empty p shells aren't projected on, so their neighbours' counts and shares take in part of that weight.", "The d shell of Y is wide enough to take in part of the neighbours' states, so its weight in the filled states and at the Fermi level can be too high.", "These states are calculated without spin–orbit coupling, which would split Te 5p."], "structure": {"cell": {"a": 9.658, "c": 6.097}, "sites": [["Y", "8h", 0.1915, 0.407, 0], ["Mg", "2a", 0, 0, 0], ["Te", "2b", 0, 0, 0.5], ["Te", "8h", 0.0994, 0.7158, 0]], "relaxed_in": "r²SCAN+rVV10", "starting_structure": "a calculated one from the Alexandria database"}, "values": {"filled_shells": {"Y 4d": {"electrons_per_atom": 2.3, "centre_eV": null, "lower_mark_eV": null, "upper_mark_eV": -0.3}, "Te 5s": {"electrons_per_atom": 1.7, "centre_eV": -12.88, "lower_mark_eV": -13.3, "upper_mark_eV": -12.1}, "Te 5p": {"electrons_per_atom": 4.7, "centre_eV": -4.54, "lower_mark_eV": -5.9, "upper_mark_eV": -3.4}}, "states_at_the_fermi_level_per_eV_per_atom": 0.49, "mean_states_per_eV_per_atom_in_ranges_from_the_fermi_level": {"−1.5 to 0 eV": 0.27, "−0.3 to 0 eV": 0.44, "0 to 0.3 eV": 0.68, "0 to 1.5 eV": 0.81}, "shares_at_the_fermi_level_percent": {"Y 4d": 77, "Te 5p": 7, "Te 5s": 1, "the rest": 15}, "states_at_the_fermi_level_per_eV_per_atom_of_its_element": {"Y 4d": 0.94, "Te 5s": 0.008, "Te 5p": 0.072}}, "ground_state": {"method": "r²SCAN+rVV10", "program": "our DFT code", "energy_above_hull_meV_per_atom": 90, "magnetic_order": "none"}, "notes_on_the_results": {"notes": ["Part of Y 4d lies far down, among the s bands, which pull its lower mark down to −9.4 eV, and can pull its centre too, which comes out at −3.31 eV, so neither is given as a value.", "Within 1.5 eV of the Fermi level the density of states, per eV and atom and averaged over about 0.1 eV, is highest (1.35) at the upper end of that range. Within 1.5 eV of the Fermi level it is lowest (0.043) at the lower end of that range."]}, "run_times": {"this_property": ["Our DFT code, r²SCAN+rVV10 single point with density of states (10 atoms, 7×7×7 k-mesh, 13×13×13 k-mesh for the density of states): 43 s on 16 vCPUs (AMD EPYC)."]}}